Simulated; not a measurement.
{"formula": "BaV6O11", "space_group": "P6_3/mmc", "property": "the elastic constants, and the bulk, shear and Young's moduli", "method": {"name": "small strains, starting from the crystal as relaxed in r²SCAN", "program": "VASP 6.6.1", "run_in": "r²SCAN", "as_run": ["VASP strained the relaxed crystal, in r²SCAN."], "in_general": "The cell is strained slightly along each independent direction, its atoms are relaxed, and the elastic constants are read from the stresses, in the ground state's own method and magnetic order. The moduli are Hill's means for a dense polycrystal at 0 K. They say how a perfect crystal gives at first, and nothing of when it yields or breaks. Our DFT code, VASP or ABINIT gives the forces and stresses, and our own scripts fit the constants to them. Outside our DFT code they also relax the atoms, and they correct VASP's stress for its cutoff.", "caveats": ["The ground state's runs didn't search the filling of the open d or f shell, so a state of lower energy, perhaps with a gap, may have been missed."]}, "notes": ["VASP strained the relaxed crystal, in r²SCAN."], "values": {"bulk_modulus_in_GPa": null, "shear_modulus_in_GPa": null, "Young's_modulus_in_GPa": null}, "structure": {"cell": {"a": 5.803, "c": 13.226}, "sites": [["Ba", "2c", "1/3", "2/3", 0.25], ["V", "2d", "1/3", "2/3", 0.75], ["V", "4e", 0, 0, 0.1471], ["V", "6g", 0.5, 0, 0], ["O", "4f", "1/3", "2/3", 0.5855], ["O", "6h", 0.8502, 0.7004, 0.25], ["O", "12k", 0.1705, 0.341, 0.0789]], "relaxed_in": "r²SCAN", "starting_structure": "a calculated one from the Materials Project"}, "notes_on_the_results": {"notes": ["Stiffness: no result. A strained cell's calculation didn't finish."]}, "run_times": {"this_calculation": ["The learned potential PET-OMat, finite-difference Hessian to precondition DFT's relaxation, 4 runs (36 atoms): 17 to 23 s each on 4 vCPUs (AMD EPYC), summing to 82 s.", "VASP, r²SCAN relaxation in a fixed cell for the elastic constants, 3 runs (36 atoms, 500 k-points, spin-polarised): from 1.8 h (4 steps) to 12 h (7 steps) on 32 vCPUs, summing to 16 h.", "VASP, r²SCAN relaxation in a fixed cell for the elastic constants, unfinished (36 atoms, 500 k-points, spin-polarised): 13 h on 32 vCPUs (Intel Xeon).", "Together these used 920 vCPU-hours."]}}